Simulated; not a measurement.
{"formula": "K2ReBrCl6", "space_group": "P1", "property": "refractive index and optical absorption", "method": {"name": "r²SCAN+rVV10 by independent particles, moved to HSE06's gap, without excitons, local fields, phonons or spin–orbit coupling", "program": "dft", "known_error": "We have no test on magnets, and in our tests on 54 other crystals with direct gaps over 1.2 eV, it missed the refractive index measured below the gap by 3% on average."}, "notes": ["Spin–orbit coupling, which is left out, may change the gap and this spectrum.", "The onsets share the error of HSE06's gap. In our one test on a magnet of a 4d or 5d metal HSE06's gap was about 2 eV wider than the measured one, and in 44 magnetic insulators of 3d metals it missed by 0.7 eV on average.", "The remaining notes are on the crystal's structure and ground state.", "Without a U, the gap in r²SCAN+rVV10 of a compound with moments on an open d shell can be several times too narrow.", "The magnetic orders were compared without spin–orbit coupling, which is strong on Re, and can change which is lowest.", "r²SCAN+rVV10 can choose the wrong magnetic order, or give one to a crystal that really has none."], "caution": "Some of these results are doubtful; see the notes after them.", "values": {"refractive_index_at_long_wavelengths": 2.15, "electronic_permittivity": 4.79, "refractive_index_at_589_nm": 1.5, "refractive_index_at_589_nm_by_polarisation": {"at 32° from c": 0.72, "at 40° from b": 1.83, "at 5° from a": 1.95}, "birefringence_at_long_wavelengths": 0.899, "birefringence_at_589_nm": 1.233, "abbe_number": null, "onset_of_direct_absorption_at_1_per_μm_eV": 1.05, "onset_above_band_gap_eV": 0.13, "onset_of_direct_absorption_at_10_per_μm_eV": 1.38, "direct_absorption_at_589_nm_per_μm": 1.1, "efficiency_of_an_ideal_solar_cell_0.5_μm_thick_by_direct_absorption_percent": 25.4}, "structure": {"cell": {"a": 6.553, "b": 7.074, "c": 8.789, "alpha": 68.72, "beta": 66.81, "gamma": 62.17}, "sites": [["K", "1a", 0, 0, 0], ["K", "1a", 0.4993, 0.5883, 0.3856], ["Re", "1a", 0.3834, 0.3828, 0.8895], ["Br", "1a", 0.9663, 0.6863, 0.3637], ["Cl", "1a", 0.011, 0.5131, 0.0716], ["Cl", "1a", 0.2127, 0.334, 0.7248], ["Cl", "1a", 0.3371, 0.7379, 0.7218], ["Cl", "1a", 0.4393, 0.0233, 0.0611], ["Cl", "1a", 0.555, 0.4392, 0.0483], ["Cl", "1a", 0.7508, 0.241, 0.6991]], "relaxed_in": "r²SCAN+rVV10", "starting_structure": "a calculated one from the Alexandria database"}, "ground_state": {"method": "r²SCAN+rVV10", "program": "dft", "energy_above_hull_meV_per_atom": 128, "magnetic_order": "antiferromagnetic"}, "notes_on_the_results": {"notes": ["Every transition is moved up by 0.65 eV, which makes the least direct gap 1.03 eV, as in HSE06. The band gap in HSE06 is 0.92 eV, and without phonons nothing is absorbed between the two.", "The transition across r²SCAN+rVV10's least direct gap is forbidden or nearly so: its Kane energy 2|p|²/m is under 0.01 eV. No transition at that point up to 3.0 eV higher has a mean Kane energy of 1 eV.", "Some polarisation reaches 1 per μm at 1.03 eV, and at 2.49 eV all of them do, a spread of 1.46 eV. The first polarisation lies at 27° from a and the last at 43° from b, 86° apart. In between, the strongest absorption falls back to 0.68 per μm, at 2.18 eV.", "Up to 8 eV, the mean ε₂, smoothed by 0.1 eV, has peaks of 7.4 at 1.5 eV, 1.5 at 2.7 eV, 2.9 at 4.5 eV and 2.4 at 6.4 eV.", "Light of 589 nm lies above the direct gap, so the index there is the real part of a complex one, which we haven't tested and which can change fast with the wavelength. The mean index rises by 0.8424 from 656 to 486 nm, for an Abbe number of 0.6, which doesn't count, since the crystal absorbs at or near those wavelengths.", "The mean indices, the absorption, its onsets and the efficiency are from n and k averaged over the three principal polarisations, whose permittivities are the eigenvalues of the complex tensor. The electronic permittivity is the mean of those eigenvalues in the static limit, and so needn't be the mean index squared. At 589 nm the three polarisations have indices of 0.72, 1.83 and 1.95, and coefficients 4πk/λ of 3.0, 0.12 and 0.28 per μm. The onsets that are given for single polarisations are for linear ones, which needn't be these. Where the polarisations differ much, a real film or powder can be far from their mean, depending on its grains' size and orientation.", "Sunlight (AM1.5G) offers 52.1 mA/cm² above the band gap of 0.92 eV, of which a film 500 nm thick on a mirror, with no reflection at its front, absorbs 44.1 by direct transitions. With only the radiative loss of a perfect absorber with that gap, a film's efficiency would be 25.4%. That is as uncertain as the absorption near the edge.", "The shift exceeds the gap that it corrects, so the strength of the absorption near the edge is uncertain. Where that absorption is strong, the index is uncertain too, even at long wavelengths. In a magnet one shift for all transitions is crude, and those within an ion's own shell, which colour many such crystals, are missing. If p, d or f levels of Re form a band edge, spin–orbit coupling mixes them, which can brighten a weak or forbidden transition, though not one that parity forbids, and can shrink the spread between polarisations.", "The remaining notes are on the crystal's structure and ground state.", "The crystal's relaxation moved far from the starting structure.", "Started from a learned potential's guess instead, DFT relaxes the crystal into another form, with space group P1 and 29.68 Å³ per atom, which is 3 meV per atom lower."]}, "run_times": {"this_property": ["HSE06 single point with band energies, 2 runs (20 atoms, 18 k-points, bands at 8 k-points, spin-polarised): 64 s to 2.2 min each on 32 vCPUs.", "PBEsol+U single point, 6 runs (20 atoms, 6 k-points, spin-polarised): 8 to 10 s each on 4 vCPUs (AMD EPYC), summing to 55 s.", "PBEsol+U search for the lowest filling of the orbitals (20 atoms, 6 k-points, spin-polarised, light settings): 11 s on 4 vCPUs (AMD EPYC).", "r²SCAN+rVV10 single point with independent-particle optics (20 atoms, 60 k-points, 204 bands, k·p interpolation between the k-points, spin-polarised): 99 s on 16 vCPUs (AMD EPYC).", "r²SCAN+rVV10 single point with independent-particle optics (20 atoms, 60 k-points, 1 k-point for the optics, 37 empty bands, spin-polarised): 1.9 min on 16 vCPUs (AMD EPYC).", "Together these used 2.8 vCPU-hours."]}}